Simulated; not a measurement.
{"formula": "Na4Cr2O8·3H2O", "space_group": "Fdd2", "property": "band gap under pressure", "method": {"name": "r²SCAN, from cells of slightly less and more volume with the shape and atoms relaxed, at 0 K", "program": "dft", "known_error": "In our tests of r²SCAN on nine mostly stiff crystals without moments, the gap's dE/d ln V was on average 1.0 eV from the measured one and its dE/dP 7 meV per GPa, though a soft crystal's error per GPa can be many times that."}, "notes": ["The remaining notes are on the crystal's structure and ground state.", "In a chromate or an alkali metal's vanadate, the gap in r²SCAN can be too wide, as four were by 15 to 23% in our tests."], "caution": "Some of these results are doubtful; see the notes after them.", "structure": {"cell": {"a": 8.596, "b": 34.828, "c": 6.742}, "sites": [["Na", "16b", 0.0428, 0.2463, 0], ["Na", "16b", 0.0883, 0.344, 0.8089], ["Cr", "16b", 0.0136, 0.0621, 0.0653], ["O", "8a", 0, 0, 0.525], ["O", "16b", 0.0544, 0.3941, 0.5657], ["O", "16b", 0.1033, 0.0535, 0.2772], ["O", "16b", 0.1131, 0.3972, 0.0451], ["O", "16b", 0.1171, 0.2176, 0.2916], ["O", "16b", 0.1108, 0.3072, 0.1323], ["H", "16b", 0.0269, 0.0214, 0.4352], ["H", "16b", 0.0641, 0.1647, 0.7313], ["H", "16b", 0.0761, 0.1354, 0.9013]], "relaxed_in": "r²SCAN", "starting_structure": "a calculated one from the Materials Project"}, "values": {"gap_slope_with_pressure_meV_per_GPa": -6.0, "gap_slope_with_log_volume_eV": 0.21, "least_direct_gap_slope_with_log_volume_eV": 0.05, "hydrostatic_bulk_modulus_GPa": 34.3}, "ground_state": {"method": "r²SCAN", "program": "dft", "energy_above_hull_meV_per_atom": 0, "band_gap_eV": 3.31, "magnetic_order": "none"}, "notes_on_the_results": {"notes": ["With 2% less and more volume (steps of 0.02 in ln V), and the shape and atoms relaxed, the pressure changes by +0.73 and −0.65 GPa, which is a bulk modulus of 34.3 GPa. Each 1% of volume changes a by 0.21%, b by 0.45% and c by 0.34%.", "The r²SCAN gap changes by −4 meV when squeezed and by +4 meV when stretched, so dE/d ln V is 0.21 eV and dE/dP is −6.0 meV per GPa.", "The least direct gap changes by −1 meV when squeezed and by +1 meV when stretched, so its dE/d ln V is 0.05 eV and its dE/dP is −1.4 meV per GPa.", "A slope of under 1 eV in the volume is within the method's error, so even its sign is unsure."]}, "run_times": {"this_property": ["r²SCAN relaxation in a fixed cell, 6 runs (46 atoms, 96 k-points): from 28 s (2 steps) to 2.0 min (5 steps) on 16 vCPUs, summing to 7.3 min.", "r²SCAN single point with band energies, 3 runs (46 atoms, 25 k-points, bands at 29 k-points): 12 to 41 s each on 16 vCPUs, summing to 71 s.", "Together these used 2.3 vCPU-hours."]}}